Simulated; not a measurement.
{"formula": "Ba2SrNpO6", "space_group": "P2_1/c", "property": "magnetic ground state among collinear orders", "method": {"name": "r²SCAN", "program": "dft", "known_error": "On compounds of Ce, Yb and the actinides in our tests, it told rightly whether a magnet has a net moment or is an antiferromagnet in 29 of 41, and gave moments to 30 of 43 that have no magnetic order."}, "notes": ["The moments are spins alone, and a site's is that within a sphere whose radius is about 0.4 of its atom's shortest bond.", "A label such as O1 counts that element's sites, in the structure's order.", "The values with spin–orbit coupling rest on a further run, with no atom moved and the spins started along c. All the others leave it out. A small change in an actinide's spin doesn't show that the coupling matters little.", "A partly filled 5f shell has several states in r²SCAN, and a calculation can end in one that is up to 0.1 eV per atom above the lowest, with another gap and another ranking of the magnetic orders.", "The moments on neptunium are the spins alone, without the orbital moment, which opposes the spin and is usually as large or larger. The real moments on neptunium, and their order, may be quite different, or they may vanish.", "r²SCAN puts the filled 5f levels of neptunium too high and the empty ones too low, so the real gap may be much wider than r²SCAN's, as it was by 1.5 to 2 eV in our tests of three dioxides.", "With spin–orbit coupling a gap in r²SCAN is usually too narrow, so it needn't be nearer the real one than the gap without."], "caution": "Some of these results are doubtful; see the notes after them.", "structure": {"cell": {"a": 6.234, "b": 6.271, "c": 10.76, "beta": 125.05}, "sites": [["Ba", "4e", 0.2576, 0.0324, 0.7496], ["Sr", "2a", 0, 0, 0], ["Np", "2d", 0.5, 0, 0.5], ["O", "4e", 0.1883, 0.0275, 0.2738], ["O", "4e", 0.2796, 0.6926, 0.042], ["O", "4e", 0.3606, 0.2358, 0.0502]], "relaxed_in": "r²SCAN", "starting_structure": "a calculated one from the Alexandria database"}, "values": {"magnetic_order": "antiferromagnetic", "kind_of_order_is_decided_in_this_method": false, "net_moment_μB_per_formula_unit": 0.0, "site_moments_μB": {"Np": [1.02, -1.02], "O1": [0.04, -0.04], "O2": [0.04, -0.04], "O3": [0.04, -0.04]}, "with_spin_orbit": {"sizes_of_spin_moments_μB": {"Np": 0.95}}, "without_it_on_the_same_k_points": {"sizes_of_spin_moments_μB": {"Np": 1.02}}, "list_of_orders": [{"order": "the ground state's order (spins opposed in all of the Np–Np pairs at 6.23 Å, none at 6.25 Å and none at 6.27 Å)", "energy_meV_per_magnetic_atom": -0.3}, {"order": "spins opposed in 1/3 of the Np–Np pairs at 6.23 Å, all at 6.25 Å and none at 6.27 Å", "energy_meV_per_magnetic_atom": -0.3}, {"order": "spins opposed in 1/3 of the Np–Np pairs at 6.23 Å, half at 6.25 Å and all at 6.27 Å", "energy_meV_per_magnetic_atom": -0.2}, {"order": "spins opposed in 2/3 of the Np–Np pairs at 6.23 Å, half at 6.25 Å and none at 6.27 Å", "energy_meV_per_magnetic_atom": -0.2}, {"order": "parallel spins", "energy_meV_per_magnetic_atom": 0}]}, "ground_state": {"method": "r²SCAN", "program": "dft", "energy_above_hull_meV_per_atom": 0}, "notes_on_the_results": {"notes": ["By their coarse meshes of k-points, the list's energies can be several meV off.", "The lowest orders that were compared lie within 1 meV per magnetic atom of each other, so in this method the crystal would order only below about 10 K, if at all, unless other pairs of spins couple more strongly.", "The magnetic order is undecided, since the lowest states are too close to rank with confidence. One of them has a net moment of 1.0 μB per formula unit, and the values are for another. Spins are opposed in all of the Np–Np pairs at 6.23 Å and in none at 6.25 Å. The spins form alternating (1 0 −2) layers, 5.1 Å apart. With its spins parallel, the net moment is 1.00 μB per formula unit, which counts the spin outside the spheres too.", "This is the lowest state found from nine collinear starts. The list's distances and energies, per Np, are from rougher runs with fewer k-points, on the structure relaxed from parallel spins. With the full k-points, and relaxed only where that promised a gain, this state lies 0.3 meV per Np below parallel spins. Relaxing this order promised next to no gain, so its structure is the one to which the parallel start relaxed. The list leaves out further states, from −0.1 up.", "The ground state's band edges weren't searched for again with spin–orbit coupling, so its gap with that may be too wide."]}}